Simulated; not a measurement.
{"formula": "Na2LiFeN2", "space_group": "Ibam", "property": "plasma frequency and Fermi velocity", "method": {"name": "r²SCAN+rVV10", "program": "The DFT code and BoltzTraP2 26.3.1", "known_error": "In our tests on 28 metals, its plasma frequencies missed the measured ones by 13% in the median and were mostly too high, most of all in the magnets Fe and FeSn, at 1.7 and 2.6 times the measured."}, "notes": ["BoltzTraP2 interpolated the bands from 431 irreducible k-points. The sums over the Fermi surface are at 300 K, without spin–orbit coupling. The plasma frequency is Drude's, unscreened. All electrons are taken to have one mean free path λ, which isn't calculated. Correlations that make electrons heavier are left out.", "These are the figures of the magnetic order that is given, and can change much with that order.", "The remaining notes are on the crystal's structure and ground state.", "Without a U, r²SCAN+rVV10 may turn an insulating nitride with moments into a metal: in our tests HSE06 opened a gap of over 0.3 eV in 12 of 40 such metals.", "r²SCAN+rVV10 can give a metal moments that are too large, or that the real one lacks, and can choose the wrong order."], "values": {"plasma_frequency_eV": 2.12, "rms_fermi_velocity_1e5_m_per_s": 2.94, "resistivity_times_mean_free_path_1e-16_ohm_m2": 35.4, "lowest_plasma_frequency_eV": 1.04, "highest_plasma_frequency_eV": 3.21, "resistivity_times_mean_free_path_along_best_axis_1e-16_ohm_m2": 16.2, "resistivity_times_mean_free_path_along_worst_axis_1e-16_ohm_m2": 108}, "structure": {"cell": {"a": 4.887, "b": 16.429, "c": 4.708}, "sites": [["Na", "8j", 0.2557, 0.3577, 0], ["Li", "4a", 0, 0, 0.25], ["Fe", "4b", 0.5, 0, 0.25], ["N", "8j", 0.2255, 0.5579, 0]], "relaxed_in": "r²SCAN+rVV10", "starting_structure": "a calculated one from the Alexandria database"}, "ground_state": {"method": "r²SCAN+rVV10", "program": "dft", "energy_above_hull_meV_per_atom": 53, "magnetic_order": "antiferromagnetic"}, "notes_on_the_results": {"notes": ["The plasma frequency is 3.21 eV along c, 1.46 along a and 1.04 along b, with a root mean square of 2.12. On their own k-mesh, these sums have 0.31 states per eV and atom at the Fermi level.", "The resistivity times λ is 16.2 × 10⁻¹⁶ Ω m² along c, 72.7 along a and 108 along b, with a harmonic mean of 35.4."]}, "run_times": {"this_property": ["r²SCAN+rVV10 single point with band energies, 5 runs (24 atoms, 288 k-points, spin-polarised): from 64 s (bands at 431 k-points) to 2.0 min (bands at 320 k-points) on 16 vCPUs (Intel Xeon), summing to 6.9 min.", "BoltzTraP2, band interpolation and Boltzmann transport, 3 runs (24 atoms, 14 bands): from 2 s (148 irreducible k-points) to 4 s (431 irreducible k-points) on 4 vCPUs (AMD EPYC), summing to 9 s.", "Together these used 1.8 vCPU-hours."]}}